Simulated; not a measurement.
{"formula": "MgTiN2", "space_group": "Pnma", "property": "electronic permittivity and Born charges", "method": {"name": "HSE06 perturbation theory, with the ions held, on the structure from r²SCAN", "program": "dft", "known_error": "In our tests of HSE06 on 19 crystals without moments, the electronic permittivity was typically 2% from the measured one, and at worst 35% too low."}, "notes": ["Those differ slightly, which adds to the error of any difference between the runs, and can by itself fail a check.", "The structure's stability wasn't tested in HSE06."], "caution": "Some of these results are doubtful; see the notes after them.", "structure": {"cell": {"a": 6.073, "b": 4.258, "c": 7.077}, "sites": [["Mg", "4c", 0.0839, 0.25, 0.1198], ["Ti", "4c", 0.0772, 0.25, 0.6282], ["N", "4c", 0.4031, 0.25, 0.64], ["N", "4c", 0.4294, 0.25, 0.1117]], "relaxed_in": "r²SCAN", "starting_structure": "a calculated one from the Materials Project"}, "values": {"electronic_permittivity": null, "refractive_index": null, "principal_refractive_indices": null, "birefringence": null, "reflectance_below_the_gap": null, "electronic_polarisability_Å3_per_formula_unit": null, "electronic_permittivity_tensor": null, "born_charges_e": null}, "ground_state": {"method": "r²SCAN", "program": "dft", "energy_above_hull_meV_per_atom": 36, "magnetic_order": "none"}, "notes_on_the_results": {"notes": ["The numbers that follow are only as calculated, and are too unsure to count as results. The response to a field didn't converge with the k-points of our usual mesh, and a run on a finer one gave no result.", "Electronic permittivity ε∞, with the ions held: 6.41 along a, 7.34 along b and 6.43 along c, with a mean of 6.73. Well below the gap and above the vibrations, the mean gives a refractive index of 2.594, and the birefringence is 0.178.", "Born charges in e, as means over directions: Mg +1.91 (principal values +1.75, +1.90 and +2.09), Ti +4.81 (principal values +4.25, +4.45 and +5.71), N1 −3.32 (principal values −5.26, −2.56 and −2.15), N2 −3.40 (principal values −5.05, −3.56 and −1.58).", "Where the gap without exact exchange is narrow or closed, as it is here, HSE06's electronic permittivity can be far off.", "The remaining notes are on the crystal's structure and ground state.", "The crystal lies 36 meV per atom above another structure of this formula, one from the Materials Project in space group R-3m.", "At its size, the gap in r²SCAN is typically 20 to 40% too narrow, by our tests, and can be under half the real one."]}, "run_times": {"this_property": ["HSE06 single point (16 atoms, 54 k-points): 16 s on 16 vCPUs (AMD EPYC).", "HSE06 DFPT permittivity and Born charges with their ground state (16 atoms, 54 k-points): 14 min on 16 vCPUs (AMD EPYC).", "r²SCAN DFPT permittivity and Born charges with their ground state (16 atoms, 54 k-points): 58 s on 16 vCPUs (AMD EPYC).", "r²SCAN DFPT permittivity and Born charges with their ground state (16 atoms, 120 k-points, 616-point k-mesh for the density and further k-points of its own for the field's response): 98 s on 16 vCPUs (AMD EPYC).", "HSE06 DFPT permittivity and Born charges with their ground state, unfinished (16 atoms, 250 k-points): 10 h on 32 vCPUs (AMD EPYC).", "Together these used 325 vCPU-hours."]}}